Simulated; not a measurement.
{"formula": "BaPdPtBi2", "space_group": "P2_1/m", "property": "orbital make-up of the electronic states", "method": {"name": "r²SCAN+rVV10, with Löwdin's projections of the states", "program": "our DFT code", "known_error": "In our tests on 61 crystals, our DFT code and VASP agreed within 0.05 eV on a centre and 1 point on a share nine times in ten, but another choice of orbitals often changes a share by 10 to 60% of itself, and typically moves a centre by 0.1 eV, or by 0.3 for an early metal's d and 0.7 for a metal's p."}, "notes": ["Our DFT code projects the states on free atoms' orbitals, made orthogonal by Löwdin's method, and our own script averages over energy, so counts and shares are approximate.", "A shell's centre is the mean energy of the middle 80% of its filled states, over all its element's atoms, and its marks are the means around their 10% and 90% points. Its count includes its share of the bonds, so a formally empty shell has one too.", "Energies are from the Fermi level, and states are counted down to −12 eV, or −17 for Ba 5p, Bi 6s and Bi 6p. A shell may have gaps between its marks, so its centre is a mean and needn't be a level. Weight in a distant band can pull a mark far out, and the centre too.", "Densities of states are of both spins, and are converged to about 5%, except beside narrow peaks and in dips. Those at the Fermi level are averaged over about 0.1 eV, so beside a steep edge they take in its tail.", "The rest of the states lies in shells that aren't named, such as most elements' outer s, or in no orbital, as between the atoms. Most metals' empty p shells aren't projected on, so their neighbours' counts and shares take in part of that weight.", "The empty d shell of Ba is projected on for the shares, and not for the counts.", "The d shell of Ba is wide enough to take in part of the neighbours' states, so its weight at the Fermi level can be too high.", "These states are calculated without spin–orbit coupling, which would split Ba 5p, Bi 6p and Pt 5d."], "structure": {"cell": {"a": 5.007, "b": 4.834, "c": 10.748, "beta": 92.08}, "sites": [["Ba", "2e", 0.2382, 0.25, 0.2421], ["Pd", "2e", 0.2564, 0.25, 0.6256], ["Pt", "2e", 0.8225, 0.25, 0.0015], ["Bi", "2e", 0.3057, 0.25, 0.8841], ["Bi", "2e", 0.7498, 0.25, 0.503]], "relaxed_in": "r²SCAN+rVV10", "starting_structure": "a calculated one, made by putting other elements into a structure from the Materials Project or the Crystallography Open Database and relaxing it with the learned potential PET-OMat"}, "values": {"filled_shells": {"Ba 5p": {"electrons_per_atom": 6.0, "centre_eV": -13.72, "lower_mark_eV": -13.9, "upper_mark_eV": -13.0}, "Pd 4d": {"electrons_per_atom": 9.4, "centre_eV": -3.03, "lower_mark_eV": -4.3, "upper_mark_eV": -1.7}, "Pt 5d": {"electrons_per_atom": 9.2, "centre_eV": -3.08, "lower_mark_eV": -4.6, "upper_mark_eV": -1.5}, "Bi 6s": {"electrons_per_atom": 1.8, "centre_eV": -11.21, "lower_mark_eV": -12.4, "upper_mark_eV": -5.7}, "Bi 6p": {"electrons_per_atom": 3.6, "centre_eV": -3.15, "lower_mark_eV": -5.6, "upper_mark_eV": -0.6}}, "states_at_the_fermi_level_per_eV_per_atom": 0.48, "mean_states_per_eV_per_atom_in_ranges_from_the_fermi_level": {"−1.5 to 0 eV": 0.54, "−0.3 to 0 eV": 0.5, "0 to 0.3 eV": 0.51, "0 to 1.5 eV": 0.37}, "shares_at_the_fermi_level_percent": {"Bi 6p": 42, "Ba 5d": 19, "Pt 5d": 18, "Pd 4d": 8, "Bi 6s": 3, "the rest": 10}, "states_at_the_fermi_level_per_eV_per_atom_of_its_element": {"Ba 5d": 0.46, "Pd 4d": 0.2, "Pt 5d": 0.42, "Bi 6s": 0.038, "Bi 6p": 0.5}}, "ground_state": {"method": "r²SCAN+rVV10", "program": "our DFT code", "energy_above_hull_meV_per_atom": 23, "magnetic_order": "none"}, "notes_on_the_results": {"notes": ["Within 1.5 eV of the Fermi level the density of states, per eV and atom and averaged over about 0.1 eV, is highest (0.69) at the lower end of that range. Within 1.5 eV of the Fermi level it is lowest (0.22) at the upper end of that range.", "The remaining notes are on the crystal's structure and ground state.", "The crystal lies 23 meV per atom above another structure of this formula, one from OQMD in space group P2_1/m too but with its atoms arranged differently."]}, "run_times": {"this_property": ["Our DFT code, r²SCAN+rVV10 single point with density of states, 2 runs (10 atoms, 224 k-points, 1,092-point k-mesh for the density of states): 62 to 66 s each on 16 vCPUs (AMD EPYC).", "Of these, the runs added for the analysis of the shells (methods run: r²SCAN+rVV10) used 17 vCPU-minutes.", "Of these, the runs added for the analysis of the Fermi level (methods run: r²SCAN+rVV10) used 18 vCPU-minutes.", "A calculation may also rest on runs that weren't added for it."]}}